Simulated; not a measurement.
{"formula": "MnAu5", "space_group": "P4/mmm", "property": "Bader charges", "method": {"name": "r²SCAN, with Bader's analysis of the density", "program": "our DFT code", "known_error": "In our tests on over 100 crystals, our DFT code's and VASP's mean charges of an element differed by 0.01 e in the median, and by about 0.3 e at most, in perchlorates, where our DFT code's match a calculation with all the electrons."}, "notes": ["Sites are numbered by element in the order of the structure's list, and are given only where an element's atoms differ by 0.05 e or more.", "A Bader charge is not an oxidation state: in a salt it's usually smaller, and in an alloy it also counts how the atoms share the space.", "Our own script averages the atoms' charges, and gives any maximum of the density on a bond between two like atoms of a non-metal or metalloid to those atoms.", "Electrons between the atoms, as in an electride, count as an atom's unless the density has a maximum there.", "The values leave out spin–orbit coupling.", "The remaining notes are on the crystal's structure and ground state.", "r²SCAN can give a metal moments that are too large, or that the real one lacks, and can choose the wrong order."], "caution": "The crystal's structure or ground state is in some doubt; see the notes after the results.", "structure": {"cell": {"a": 2.993, "c": 11.528}, "sites": [["Mn", "1a", 0, 0, 0], ["Au", "1d", 0.5, 0.5, 0.5], ["Au", "2g", 0, 0, 0.3294], ["Au", "2h", 0.5, 0.5, 0.1536]], "relaxed_in": "r²SCAN", "starting_structure": "a calculated one from the Alexandria database"}, "values": {"mean_charges_e": {"Mn": 1.01, "Au": -0.2}, "charges_of_unlike_sites_e": {"Au1": 0.01, "Au2": -0.04, "Au3": -0.47}, "mean_basin_volumes_Å3": {"Mn": 10.9, "Au": 18.5}}, "ground_state": {"method": "r²SCAN", "program": "our DFT code", "energy_above_hull_meV_per_atom": 45, "magnetic_order": "ferromagnetic", "kind_of_order_is_decided_in_this_method": false}, "notes_on_the_results": {"notes": ["The remaining notes are on the crystal's structure and ground state.", "Started from a learned potential's guess instead, DFT relaxes the crystal into another form, with space group P4/mmm and 17.38 Å³ per atom, which is 21 meV per atom lower.", "Another structure of this formula, one from Alexandria in space group Pmmn, lies 31 meV per atom below the crystal.", "The magnetic order is undecided, since the lowest states are too close to rank with confidence.", "The magnetic order is in doubt, since the runs that ranked the orders may have filled the orbitals differently."]}, "run_times": {"this_property": ["Our DFT code, r²SCAN single point with Bader charges (6 atoms, 864 k-points, spin-polarised): 94 s on 4 vCPUs (Intel Xeon)."]}}